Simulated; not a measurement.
{"material": "amorphous SiO₂/largely crystalline HfO₂ with an oxide layer of 75% Zr and 25% Pb", "family": "dipole layers between amorphous silica and largely crystalline hafnia", "design": {"dopant": "Zr", "codopant": "Pb", "share": 25}, "added_cations_1e14_per_cm2": {"Pb": 1.81, "Zr": 5.44}, "method": "Learned potentials made this structure. NEP89 quenched the two films, and PET-MAD relaxed them, and then, with every mass set to 25 u, melted the middle of the stack at 5000 K, held it at 3200 K for 4.5 ps, cooled it to 1400 K in 9 ps and then to 100 K, and relaxed it. r²SCAN at 500 eV (PAW, Γ point, dipole correction) then relaxed it for up to 12 steps, towards 0.12 eV/Å. Atoms tagged 0 stayed where the potentials put them, and those tagged 2 moved as one body. The undoped stacks' and crystalline oxides' values were calculated beforehand in the DFT code, with the same PAW files. A threshold shift is the vacuum step of a blank, which is the same stack with a layer of HfO₂, less this stack's.", "check_against_measurements": "This method missed its check: for six elements, differences between mean shifts were 0.32 V off, where 0.25 was allowed and predicting no change gives 0.44. That supports a large change's direction, and not its size. The other quantities are unchecked. No measured shift was compared for Pb. No measured shift was compared for Zr.", "limits": "There is no silicon channel, gate metal or fixed charge, and the layer was put at the interface by hand. The potentials have no explicit long-range electrostatics. PET-MAD's energies favour large dipoles more than r²SCAN's do, so it probably exaggerates differences between layers. The slab's free faces can set its gap. The melt's height is fixed by an assumed volume for each oxide, which the added thickness mostly repeats.", "note": "This is one small glass. Its step scatters from glass to glass by 0.6 to 1.2 V, depending on the layer, so only the mean of many is a prediction. A state's shares are as the DFT code divides it among the atoms, and another division would give other shares.", "zero_of_the_shifts": "The blank only adds HfO₂ to HfO₂, which should shift nothing, yet its vacuum step lies 0.26 ± 0.05 V from that of the stack with no layer, for an unknown cause. So the zero of these shifts is unsure by about that much, and those from the blank were mostly more negative than the measured ones. This layer's mean shift is negative from the blank and positive from the stack with no layer, so the calculation doesn't show which way it moves a threshold.", "threshold_shift_of_all_cells_V": {"mean": -0.246, "standard_error": 0.059, "cells": 128, "mean_from_the_stack_with_no_layer": 0.019}, "r2SCAN": {"vacuum_step_hafnia_less_silica_eV": -1.31, "slab_gap_eV": 3.674, "highest_filled_state_shares": {"O": 0.75, "Si": 0.01, "Hf": 0.02, "Zr": 0.02, "Pb": 0.2}, "lowest_empty_state_shares": {"O": 0.39, "Si": 0.01, "Hf": 0.27, "Zr": 0.12, "Pb": 0.22}, "threshold_shift_V": -0.309, "largest_force_left_eV_per_angstrom": 0.099, "dopants": {"Pb": {"effective_coordination_number": 5.23, "oxygen_bond_angstrom": 2.504, "share_of_its_oxygens_on_Si": 0.45, "share_of_its_oxygens_on_Hf": 0.36}, "Zr": {"effective_coordination_number": 5.25, "oxygen_bond_angstrom": 2.091, "share_of_its_oxygens_on_Si": 0.2, "share_of_its_oxygens_on_Hf": 0.64}}, "Si_O_Si_bridges": 46, "oxygens_on_one_Si": 5, "O_O_bonds": 0}, "structure_from_the_learned_potentials": {"cell_angstrom": [10.5, 10.5, 30.0], "elements": "O O O O O O Si Si O Si Si O Si Si O O O Si O O O O O Si O Si O O O O O O Si O O Si Si Si O Si O O O O Si O O O Si O O Si Si Si O Si O O O Si O Si O O O Si O O O Si O O O Hf O Hf O O Hf O O O O O Hf Hf O O O O O O Hf O Hf O O O O Hf O O O O O O Hf Hf Hf Hf O O Hf O O O Hf Hf O O O Hf O O O Hf Hf Hf O Hf O O O Hf Hf O O Hf O O O O O Hf Zr Zr O Zr O O O O O Pb O O Zr Zr O O O Pb O Zr O O", "tags": "0100101101011100000011111000011001011101100101010000111000100011111111112112211222121222121121121111222111121211222221222121222221211211121121111111111111111111111111", "positions_angstrom": [[6.141, 8.973, 7.68], [1.676, 2.827, 18.821], [9.391, 1.949, 9.44], [10.166, 5.298, 6.634], [0.94, 7.743, 10.233], [6.963, 2.756, 8.792], [8.345, 3.194, 9.539], [0.657, 10.325, 13.517], [1.742, 6.793, 5.862], [4.314, 8.677, 10.875], [8.683, 5.002, 7.24], [8.688, 0.434, 11.532], [8.731, 3.687, 12.515], [5.304, 1.553, 14.012], [5.403, 3.307, 6.835], [3.148, 7.397, 8.039], [1.824, 9.548, 8.363], [3.17, 6.574, 6.634], [3.683, 3.306, 8.812], [4.172, 9.455, 9.429], [5.364, 9.227, 11.989], [5.455, 2.542, 15.31], [6.444, 5.453, 11.174], [2.988, 3.645, 10.222], [4.698, 7.182, 10.468], [0.199, 6.823, 6.384], [8.494, 9.266, 6.956], [4.538, 7.1, 5.906], [6.724, 8.22, 5.385], [2.823, 2.236, 10.98], [2.062, 3.813, 12.956], [7.877, 6.436, 7.019], [0.592, 8.653, 8.95], [1.547, 4.412, 10.428], [10.077, 9.801, 9.433], [9.008, 0.416, 9.959], [1.463, 7.908, 11.75], [6.228, 8.688, 13.285], [7.638, 0.006, 9.194], [6.524, 5.717, 12.766], [4.997, 0.162, 14.808], [3.407, 5.007, 6.886], [8.854, 4.558, 8.814], [1.484, 6.368, 12.325], [5.357, 8.448, 6.323], [10.12, 4.49, 12.294], [4.016, 9.436, 6.665], [1.345, 1.151, 12.825], [8.147, 7.855, 6.174], [7.968, 3.675, 6.555], [6.979, 1.038, 6.847], [7.304, 10.127, 7.668], [2.507, 2.236, 12.569], [5.132, 5.667, 10.29], [7.447, 9.713, 13.552], [4.506, 4.257, 7.801], [0.11, 7.644, 7.786], [5.345, 5.358, 8.715], [5.228, 5.276, 13.633], [3.329, 9.028, 8.114], [9.567, 7.525, 5.406], [6.842, 2.643, 7.183], [8.062, 3.419, 11.087], [8.865, 2.34, 13.35], [2.927, 8.608, 11.721], [8.201, 0.757, 13.099], [4.019, 4.682, 10.923], [2.91, 7.158, 14.904], [7.759, 4.768, 13.296], [1.15, 4.814, 11.969], [0.569, 8.968, 12.58], [9.631, 0.136, 13.953], [10.408, 3.604, 24.613], [3.256, 9.343, 18.915], [3.556, 7.852, 20.313], [10.406, 10.294, 23.088], [5.157, 9.176, 22.801], [6.984, 5.291, 20.912], [5.28, 6.567, 20.445], [5.156, 6.454, 22.602], [5.157, 3.924, 22.792], [6.904, 3.605, 24.611], [8.746, 5.238, 18.987], [8.656, 9.179, 22.795], [5.043, 1.355, 20.427], [6.906, 5.043, 23.082], [10.409, 6.41, 24.553], [10.404, 1.161, 24.565], [7.648, 0.857, 15.886], [1.656, 9.174, 22.796], [10.412, 5.331, 20.975], [3.464, 5.37, 20.939], [1.656, 7.702, 24.185], [5.712, 7.561, 18.703], [3.428, 4.011, 19.356], [8.657, 3.929, 22.799], [4.901, 5.662, 16.353], [10.03, 10.054, 17.221], [8.659, 8.143, 18.928], [6.923, 9.223, 19.262], [5.164, 1.203, 22.604], [8.656, 6.457, 22.599], [3.403, 8.85, 24.615], [6.861, 0.079, 20.948], [3.379, 0.072, 20.876], [1.692, 0.193, 18.901], [7.081, 3.976, 19.125], [1.656, 2.455, 24.19], [8.67, 6.735, 20.483], [5.156, 7.703, 24.188], [1.702, 5.296, 19.052], [8.409, 0.256, 18.974], [10.409, 5.041, 23.082], [3.407, 6.408, 24.557], [1.661, 6.452, 22.599], [10.405, 8.852, 24.612], [3.406, 10.288, 23.087], [5.765, 7.529, 16.658], [6.906, 6.411, 24.556], [6.907, 8.852, 24.614], [8.658, 1.209, 22.604], [1.677, 1.432, 20.519], [1.658, 3.922, 22.795], [7.43, 6.731, 16.154], [3.408, 3.602, 24.612], [3.407, 5.04, 23.082], [8.656, 7.707, 24.184], [5.158, 2.457, 24.186], [3.409, 1.16, 24.556], [8.655, 1.467, 20.546], [1.652, 1.202, 22.607], [5.251, 4.939, 19.074], [6.878, 2.617, 17.598], [6.907, 10.295, 23.089], [10.494, 4.1, 19.42], [10.431, 7.808, 20.701], [3.802, 8.577, 17.092], [8.657, 2.456, 24.19], [5.329, 8.271, 14.618], [10.368, 0.086, 20.838], [6.911, 1.162, 24.564], [2.7, 3.812, 16.067], [4.478, 2.369, 18.619], [1.718, 6.798, 20.433], [2.096, 2.142, 16.879], [3.439, 9.231, 15.262], [6.599, 1.462, 13.062], [3.597, 5.357, 14.945], [1.546, 8.148, 18.822], [10.498, 2.636, 20.831], [3.448, 0.638, 16.688], [6.841, 2.567, 20.493], [9.019, 2.74, 18.87], [6.969, 4.441, 15.685], [5.155, 10.418, 18.946], [1.654, 9.962, 14.742], [10.386, 9.312, 19.109], [5.653, 1.056, 16.84], [6.586, 9.433, 17.118], [0.178, 2.209, 16.465], [6.926, 7.844, 20.826], [8.645, 8.932, 15.626], [3.897, 1.958, 13.302], [9.014, 1.339, 17.17], [3.363, 2.662, 20.852], [6.938, 7.265, 12.927]]}, "structure_after_r2SCAN": {"cell_angstrom": [10.5, 10.5, 30.0], "elements": "O O O O O O Si Si O Si Si O Si Si O O O Si O O O O O Si O Si O O O O O O Si O O Si Si Si O Si O O O O Si O O O Si O O Si Si Si O Si O O O Si O Si O O O Si O O O Si O O O Hf O Hf O O Hf O O O O O Hf Hf O O O O O O Hf O Hf O O O O Hf O O O O O O Hf Hf Hf Hf O O Hf O O O Hf Hf O O O Hf O O O Hf Hf Hf O Hf O O O Hf Hf O O Hf O O O O O Hf Zr Zr O Zr O O O O O Pb O O Zr Zr O O O Pb O Zr O O", "tags": "0100101101011100000011111000011001011101100101010000111000100011111111112112211222121222121121121111222111121211222221222121222221211211121121111111111111111111111111", "positions_angstrom": [[6.141, 8.973, 7.68], [2.103, 2.925, 18.774], [9.391, 1.949, 9.44], [10.166, 5.298, 6.634], [0.995, 7.757, 10.23], [6.963, 2.756, 8.792], [8.352, 3.192, 9.538], [0.886, 10.32, 13.523], [1.742, 6.793, 5.862], [4.448, 8.688, 10.858], [8.683, 5.002, 7.24], [8.781, 0.428, 11.537], [8.826, 3.666, 12.514], [5.474, 1.541, 14.016], [5.403, 3.307, 6.835], [3.148, 7.397, 8.039], [1.824, 9.548, 8.363], [3.17, 6.574, 6.634], [3.683, 3.306, 8.812], [4.172, 9.455, 9.429], [5.485, 9.271, 11.98], [5.689, 2.488, 15.343], [6.484, 5.333, 11.155], [3.04, 3.67, 10.234], [4.974, 7.251, 10.42], [0.199, 6.823, 6.384], [8.494, 9.266, 6.956], [4.538, 7.1, 5.906], [6.724, 8.22, 5.385], [3.028, 2.275, 11.029], [2.159, 3.814, 12.98], [7.877, 6.436, 7.019], [0.592, 8.653, 8.95], [1.557, 4.338, 10.455], [10.077, 9.801, 9.433], [9.019, 0.416, 9.955], [1.579, 7.88, 11.73], [6.412, 8.688, 13.224], [7.638, 0.006, 9.194], [6.625, 5.699, 12.72], [5.163, 0.126, 14.741], [3.407, 5.007, 6.886], [8.854, 4.558, 8.814], [1.552, 6.35, 12.311], [5.357, 8.448, 6.323], [10.197, 4.496, 12.337], [4.016, 9.436, 6.665], [1.564, 1.138, 12.824], [8.147, 7.855, 6.174], [7.968, 3.675, 6.555], [6.979, 1.038, 6.847], [7.304, 10.127, 7.668], [2.684, 2.268, 12.604], [5.197, 5.691, 10.279], [7.653, 9.677, 13.542], [4.506, 4.257, 7.801], [0.11, 7.644, 7.786], [5.345, 5.358, 8.715], [5.342, 5.286, 13.608], [3.329, 9.028, 8.114], [9.567, 7.525, 5.406], [6.842, 2.643, 7.183], [8.137, 3.406, 11.098], [9.008, 2.331, 13.357], [3.079, 8.487, 11.704], [8.366, 0.737, 13.125], [3.982, 4.821, 10.89], [3.112, 7.136, 14.947], [7.847, 4.75, 13.291], [1.225, 4.79, 11.997], [0.752, 8.966, 12.592], [9.855, 0.148, 13.933], [10.882, 3.699, 24.501], [3.669, 9.52, 18.713], [4.063, 7.941, 20.106], [10.88, 10.389, 22.976], [5.631, 9.271, 22.689], [7.468, 5.357, 20.796], [5.739, 6.623, 20.33], [5.63, 6.549, 22.489], [5.631, 4.019, 22.679], [7.378, 3.7, 24.499], [9.212, 5.31, 18.873], [9.13, 9.274, 22.683], [5.502, 1.422, 20.312], [7.38, 5.138, 22.97], [10.883, 6.505, 24.441], [10.878, 1.256, 24.453], [7.971, 0.93, 15.787], [2.13, 9.269, 22.684], [10.874, 5.422, 20.865], [3.929, 5.463, 20.813], [2.13, 7.797, 24.073], [6.295, 7.512, 18.596], [3.875, 4.081, 19.226], [9.131, 4.024, 22.687], [5.234, 5.689, 16.332], [10.391, 10.04, 17.093], [9.124, 8.19, 18.827], [7.392, 9.247, 19.17], [5.638, 1.298, 22.492], [9.13, 6.552, 22.487], [3.877, 8.945, 24.503], [7.328, 0.151, 20.842], [3.817, 0.168, 20.724], [2.047, 0.361, 18.768], [7.565, 4.028, 19.049], [2.13, 2.55, 24.078], [9.148, 6.804, 20.376], [5.63, 7.798, 24.076], [2.163, 5.4, 18.941], [8.879, 0.298, 18.889], [10.883, 5.136, 22.97], [3.881, 6.503, 24.445], [2.135, 6.546, 22.487], [10.879, 8.947, 24.5], [3.88, 10.384, 22.975], [6.152, 7.55, 16.579], [7.38, 6.506, 24.444], [7.381, 8.948, 24.502], [9.132, 1.304, 22.492], [2.117, 1.547, 20.435], [2.132, 4.017, 22.683], [7.786, 6.7, 15.973], [3.882, 3.697, 24.5], [3.881, 5.135, 22.97], [9.13, 7.802, 24.072], [5.632, 2.552, 24.074], [3.883, 1.255, 24.444], [9.112, 1.539, 20.446], [2.126, 1.297, 22.495], [5.722, 4.931, 18.98], [7.29, 2.544, 17.617], [7.381, 10.39, 22.977], [10.947, 4.188, 19.319], [10.912, 7.896, 20.572], [4.246, 8.455, 17.059], [9.131, 2.551, 24.078], [5.562, 8.236, 14.574], [10.826, 0.178, 20.751], [7.385, 1.257, 24.452], [3.092, 3.746, 16.161], [4.83, 2.345, 18.492], [2.225, 6.914, 20.296], [2.492, 2.037, 16.93], [3.695, 9.163, 15.266], [6.76, 1.439, 13.064], [3.839, 5.348, 15.02], [2.007, 8.293, 18.704], [10.936, 2.74, 20.752], [3.775, 0.398, 16.818], [7.298, 2.64, 20.421], [9.472, 2.802, 18.77], [7.24, 4.461, 15.651], [5.654, 10.452, 18.839], [1.911, 9.948, 14.726], [10.818, 9.403, 19.007], [6.08, 1.042, 16.807], [7.063, 9.411, 17.005], [0.606, 2.174, 16.453], [7.39, 7.916, 20.751], [9.07, 8.802, 15.538], [4.068, 2.051, 13.373], [9.381, 1.345, 17.065], [3.841, 2.765, 20.75], [7.056, 7.252, 12.783]]}, "run_times": ["melt and quench of 2 cells with the learned potential PET-MAD, 64 runs (166 atoms): 2,293 to 5,320 s each on 4 vCPUs (AMD EPYC, Intel Xeon).", "r²SCAN relaxation, 128 runs (166 atoms): 128 to 1,080 s each on 16 vCPUs (AMD EPYC, Intel Xeon).", "HSE06 single point, 4 runs (166 atoms): 468 to 737 s each on 16 vCPUs (AMD EPYC, Intel Xeon)."]}